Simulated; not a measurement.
{"formula": "Y2Rh5Sb3", "space_group": "Cmc2_1", "property": "Mössbauer parameters", "of": {"nucleus": "121Sb"}, "method": {"name": "r²SCAN", "program": "dft", "known_error": "In our tests its isomer shifts missed 16 measured ones by 0.5 mm/s on average, and its quadrupole couplings missed 83 measured ones of various elements, three of them Sb's, by 10% in the median."}, "notes": ["The parameters are for atoms at rest. Velocities are for the γ ray of 37.13 keV. The coupling is eQVzz, for the ground level's tabulated quadrupole moment Q of −543 mb (Stone, IAEA, INDC(NDS)-0833, 2021). A site's number counts its element's sites in the structure's order.", "The isomer shift is against InSb, from the density at the nucleus by a straight line that is fitted to the measured shifts of 16 sites. In our tests that line put InSb itself at +0.47 mm/s, and not at zero. How well it ranks similar crystals hasn't been tested.", "Spin–orbit coupling is left out, which can move the gradients at and beside Sb. In our tests it moved some heavy elements' by next to nothing, and Bi's in Bi₂Se₃ by over half."], "caution": "The crystal's structure or ground state is in some doubt; see the notes after the results.", "structure": {"cell": {"a": 4.338, "b": 25.248, "c": 6.994}, "sites": [["Y", "4a", 0, 0.0122, 0], ["Y", "4a", 0, 0.3211, 0.0543], ["Rh", "4a", 0, 0.1017, 0.3842], ["Rh", "4a", 0, 0.2061, 0.8925], ["Rh", "4a", 0, 0.2215, 0.3099], ["Rh", "4a", 0, 0.3781, 0.4924], ["Rh", "4a", 0, 0.4466, 0.1544], ["Sb", "4a", 0, 0.11, 0.7614], ["Sb", "4a", 0, 0.2807, 0.6105], ["Sb", "4a", 0, 0.4476, 0.7758]], "relaxed_in": "r²SCAN", "starting_structure": "a calculated one from the Alexandria database"}, "values": {"sites": {"Sb1": {"isomer_shift_mm_per_s": 2.36, "quadrupole_coupling_mm_per_s": 1.95, "Vzz_1e21_V_per_m2": -4.45, "asymmetry": 0.33, "Vzz_axis": "at 41° to its shortest bond (to Rh)"}, "Sb2": {"isomer_shift_mm_per_s": 2.83, "quadrupole_coupling_mm_per_s": -2.17, "Vzz_1e21_V_per_m2": 4.95, "asymmetry": 0.28, "Vzz_axis": "towards a neighbouring Rh"}, "Sb3": {"isomer_shift_mm_per_s": 2.38, "quadrupole_coupling_mm_per_s": 2.86, "Vzz_1e21_V_per_m2": -6.52, "asymmetry": 0.11, "Vzz_axis": "along a"}}, "mean_isomer_shift_mm_per_s": 2.52}, "ground_state": {"method": "r²SCAN", "program": "dft", "energy_above_hull_meV_per_atom": 82, "magnetic_order": "none"}, "notes_on_the_results": {"notes": ["By Löwdin's projections, Sb1's valence shell holds 1.46 s and 3.45 p electrons, of which the p orbital along the axis of Vzz holds 1.18 electrons, and the two across it 1.13 each on average; Sb2's valence shell holds 1.45 s and 3.36 p electrons, of which the p orbital along the axis of Vzz holds 1.12 electrons, and the two across it 1.12 each on average; Sb3's valence shell holds 1.45 s and 3.52 p electrons, of which the p orbital along the axis of Vzz holds 1.20 electrons, and the two across it 1.16 each on average. These counts move charge from anions to cations, so they compare only between sites with like neighbours, and to about 0.03 electron. In our tests an imbalance of under 0.2 electron followed the gradient poorly. In a few test crystals an s electron was worth about −19 mm/s of shift, and a p electron +1.", "The remaining notes are on the crystal's structure and ground state.", "Started from a learned potential's guess instead, DFT relaxes the crystal into another form, with space group Cmc2_1 and 18.79 Å³ per atom, which is 20 meV per atom lower, and which the energy above the hull doesn't count."]}, "run_times": {"this_property": ["r²SCAN single point with electric field gradients, 2 runs (20 atoms): 35 s (288 k-points) and 77 s (560 k-points) on 16 vCPUs (AMD EPYC).", "r²SCAN single point (20 atoms, 288 k-points): 58 s on 16 vCPUs (AMD EPYC).", "Together these used 45 vCPU-minutes."]}}